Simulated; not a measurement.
{"formula": "RbKTl2I4", "space_group": "P2/m", "property": "refractive index and optical absorption", "method": {"name": "r²SCAN with spin–orbit coupling, by independent particles, with the shift that would give HSE06's gap without the coupling, and without excitons, local fields or phonons", "program": "dft", "known_error": "In our tests it missed 15 measured gaps of compounds of Tl, Pb or Bi by 0.4 eV on average, mostly too low, and eight refractive indices were 4% too high."}, "notes": ["Each transition is smeared by 0.1 eV, which limits how well an onset is placed.", "In our tests on five halides of Tl or Pb, HSE06's gap with the coupling was 0.4 to 1.0 eV narrower than the measured one.", "The remaining notes are on the crystal's structure and ground state.", "Without spin–orbit coupling, the gap in r²SCAN+rVV10 of a halide of Tl or Pb is typically about 10% too narrow.", "With spin–orbit coupling a gap in r²SCAN+rVV10 is usually too narrow, so it needn't be nearer the real one than the gap without."], "values": {"refractive_index_at_long_wavelengths": 2.03, "electronic_permittivity": 4.11, "refractive_index_at_589_nm": 2.13, "refractive_index_at_589_nm_by_polarisation": {"perpendicular to the ab plane": 2.12, "along b": 2.14, "along a": 2.14}, "birefringence_at_long_wavelengths": 0.014, "birefringence_at_589_nm": 0.022, "abbe_number": 13, "onset_of_direct_absorption_at_1_per_μm_eV": 3.45, "onset_above_band_gap_eV": 0.09, "onset_of_direct_absorption_at_10_per_μm_eV": 3.87, "direct_absorption_at_589_nm_per_μm": 0, "efficiency_of_an_ideal_solar_cell_0.5_μm_thick_by_direct_absorption_percent": 1.5}, "structure": {"cell": {"a": 8.641, "b": 4.984, "c": 8.68, "beta": 109.34}, "sites": [["Rb", "1a", 0, 0, 0], ["K", "1e", 0.5, 0.5, 0], ["Tl", "1f", 0, 0.5, 0.5], ["Tl", "1g", 0.5, 0, 0.5], ["I", "2m", 0.254, 0, 0.7468], ["I", "2n", 0.2575, 0.5, 0.257]], "relaxed_in": "r²SCAN+rVV10", "starting_structure": "a calculated one from the Alexandria database"}, "ground_state": {"method": "r²SCAN+rVV10", "program": "dft", "energy_above_hull_meV_per_atom": 18, "magnetic_order": "none"}, "notes_on_the_results": {"notes": ["Every transition is moved up by 0.34 eV, which without the coupling would make the least direct gap 3.76 eV, as in HSE06. The coupling narrows r²SCAN's least direct gap by 0.40 eV, to 3.03 eV, which the shift makes 3.36 eV. It narrows r²SCAN's band gap by 0.40 eV, and the same change turns the 3.76 eV in HSE06 into 3.36 eV.", "The polarisations' onsets lie close together: their spread, from where one reaches 1 per μm to where all do, is 0.03 eV.", "Up to 10 eV, the mean ε₂, smoothed by 0.1 eV, has peaks of 5.3 at 4.4 eV and 6.5 at 5.8 eV.", "Without the coupling, by the same functional and shift, absorption would reach 1 per μm at 4.04 eV, which is 0.28 eV above its band gap of 3.76 eV; the spread between polarisations would be 0.39 eV; the index at 589 nm would be 2.08; the Abbe number would be 16.2; a film's efficiency would be 0.1%."]}, "run_times": {"this_property": ["r²SCAN single point, 2 runs (8 atoms): 10 s (32 k-points) and 22 s (120 k-points) on 4 vCPUs (Intel Xeon).", "r²SCAN single point with band energies, 2 runs (8 atoms, 32 k-points): 15 s (bands at 17 k-points) and 29 s (bands at 69 k-points) on 4 vCPUs (Intel Xeon).", "HSE06 single point with band energies (8 atoms, 16 k-points, bands at 1 k-point): 20 s on 16 vCPUs (Intel Xeon).", "r²SCAN+SOC single point with band energies (8 atoms, 32 k-points, with a search for the band edges over many further k-points): 13 s on 16 vCPUs (Intel Xeon).", "r²SCAN+SOC single point with independent-particle optics (8 atoms, 45 k-points, 1,215-point k-mesh for the optics, 230 bands): 14 min on 16 vCPUs (Intel Xeon).", "r²SCAN single point with independent-particle optics (8 atoms, 45 k-points, 1,215-point k-mesh for the optics, 115 bands): 70 s on 16 vCPUs (Intel Xeon).", "r²SCAN single point with independent-particle optics (8 atoms, 54 k-points, 115 bands, k·p interpolation between the k-points): 99 s on 4 vCPUs (Intel Xeon).", "Together these used 4.5 vCPU-hours."]}}